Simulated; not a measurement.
{"formula": "Pt7Ag4", "space_group": "Cm", "property": "electric field gradients and quadrupole couplings", "method": {"name": "r²SCAN", "program": "dft", "known_error": "These runs use's own PAW data, which differ from the ground state's."}, "notes": ["The gradients are for atoms at rest. Vzz is the tensor's principal value of largest size. A site's number counts its element's sites in the structure's order.", "Spin–orbit coupling is left out, which can move the gradients at and beside Pt. In our tests it moved some heavy elements' by next to nothing, and Bi's in Bi₂Se₃ by over half."], "caution": "Some of these results are doubtful; see the notes after them.", "structure": {"cell": {"a": 12.49, "b": 2.773, "c": 11.754, "beta": 120.92}, "sites": [["Pt", "2a", 0, 0, 0], ["Pt", "2a", 0.0703, 0, 0.6392], ["Pt", "2a", 0.1638, 0, 0.2713], ["Pt", "2a", 0.3496, 0, 0.5395], ["Pt", "2a", 0.4417, 0, 0.1738], ["Pt", "2a", 0.5305, 0, 0.8161], ["Pt", "2a", 0.7216, 0, 0.092], ["Ag", "2a", 0.264, 0, 0.9065], ["Ag", "2a", 0.6217, 0, 0.4559], ["Ag", "2a", 0.8008, 0, 0.7219], ["Ag", "2a", 0.8946, 0, 0.3591]], "relaxed_in": "r²SCAN", "starting_structure": "a calculated one from the Alexandria database"}, "values": {"sites": {"Pt1": {"Vzz_1e21_V_per_m2": -3.09, "asymmetry": 0.26, "Vzz_axis": "at 73° to its shortest bond (to Pt)"}, "Pt2": {"Vzz_1e21_V_per_m2": -4.71, "asymmetry": 0.4, "Vzz_axis": "at 38° to its shortest bond (to Pt)"}, "Pt3": {"Vzz_1e21_V_per_m2": -4.8, "asymmetry": 0.22, "Vzz_axis": "at 57° to its shortest bond (to Pt)"}, "Pt4": {"Vzz_1e21_V_per_m2": -3.2, "asymmetry": 0.06, "Vzz_axis": "at 52° to its shortest bond (to Pt)"}, "Pt5": {"Vzz_1e21_V_per_m2": -6.29, "asymmetry": 0.28, "Vzz_axis": "at 23° to its shortest bond (to Ag)"}, "Pt6": {"Vzz_1e21_V_per_m2": -5.13, "asymmetry": 0.75, "Vzz_axis": "at 70° to its shortest bond (to Pt)"}, "Pt7": {"Vzz_1e21_V_per_m2": -7.43, "asymmetry": 0.4, "Vzz_axis": "at 29° to its shortest bond (to Ag)"}, "Ag1": {"Vzz_1e21_V_per_m2": -3.0, "asymmetry": 0.99}, "Ag2": {"Vzz_1e21_V_per_m2": -2.68, "asymmetry": 0.37}, "Ag3": {"Vzz_1e21_V_per_m2": -2.84, "asymmetry": 0.37}, "Ag4": {"Vzz_1e21_V_per_m2": -3.2, "asymmetry": 0.63}}}, "ground_state": {"method": "r²SCAN", "program": "dft", "energy_above_hull_meV_per_atom": 44, "magnetic_order": "none"}, "notes_on_the_results": {"notes": ["At Pt2, a coarser mesh of k-points changes the gradient by 10%.", "At Pt4, a coarser mesh of k-points changes the gradient by 7%.", "By Löwdin's projections in the DFT code, Pt5's d orbitals hold 9.03 electrons, and dxy + dx²−y² − (dxz + dyz)/2 − dz² is −0.25, with z along the axis of Vzz; Pt6's d orbitals hold 9.03 electrons, and dxy + dx²−y² − (dxz + dyz)/2 − dz² is −0.24, with z along the axis of Vzz; Pt7's d orbitals hold 9.03 electrons, and dxy + dx²−y² − (dxz + dyz)/2 − dz² is −0.24, with z along the axis of Vzz. These counts move charge from anions to cations, so they compare only between sites with like neighbours, and to about 0.03 electron. A positive imbalance makes Vzz more positive, but uneven p orbitals, which aren't counted, often outweigh it.", "The gradient at Pt1, Pt2, Pt3, Pt4, Pt5, Pt6 and Pt7 is what is left of large parts that cancel.", "At Ag1, Ag2, Ag3 and Ag4, a coarser mesh of k-points may change the gradient by up to a quarter, or by 0.04 × 10²¹ V/m² where it is small.", "We haven't compared a gradient at Pt1, Pt2, Pt3, Pt4, Pt5, Pt6 and Pt7 with measurement, so the known error doesn't cover it.", "Where the asymmetry is near 1, Vzz's sign and axis say little.", "The remaining notes are on the crystal's structure and ground state.", "Another structure of this formula, one from Alexandria in space group C2/m, lies 19 meV per atom below the crystal."]}, "run_times": {"this_property": ["r²SCAN single point with electric field gradients (11 atoms, 1,200 k-points): 42 s on 16 vCPUs (Intel Xeon).", "r²SCAN single point with electric field gradients on a coarser k-mesh as a check (11 atoms, 576 k-points): 3.7 min on 4 vCPUs (Intel Xeon).", "r²SCAN single point (11 atoms, 576 k-points): 70 s on 16 vCPUs (Intel Xeon).", "Together these used 45 vCPU-minutes."]}}